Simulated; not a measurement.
{"formula": "AgPdTeO6", "space_group": "P-31c", "property": "orbital make-up of the electronic states", "method": {"name": "r²SCAN, with Löwdin's projections of the states", "program": "our DFT code", "known_error": "In our tests on 61 crystals, our DFT code and VASP agreed within 0.05 eV on a centre and 1 point on a share nine times in ten, but another choice of orbitals often changes a share by 10 to 60% of itself, and typically moves a centre by 0.1 eV, or by 0.3 for an early metal's d and 0.7 for a metal's p."}, "notes": ["Our DFT code projects the states on free atoms' orbitals, made orthogonal by Löwdin's method, and our own script averages over energy, so counts and shares are approximate.", "A shell's centre is the mean energy of the middle 80% of its filled states, over all its element's atoms, and its marks are the means around their 10% and 90% points. Its count includes its share of the bonds, so a formally empty shell has one too.", "What a shell has below the lowest energy that is counted, as in the 2s bands of N, O and F, is left out, so its count can be short.", "Energies are from the Fermi level, and states are counted down to −12 eV, or −17 for Te 5s. A shell may have gaps between its marks, so its centre is a mean and needn't be a level. Weight in a distant band can pull a mark far out, and the centre too.", "Densities of states are of both spins, and are converged to about 5%, except beside narrow peaks and in dips. Those at the Fermi level are averaged over about 0.1 eV, so beside a steep edge they take in its tail.", "The rest of the states lies in shells that aren't named, such as most elements' outer s, or in no orbital, as between the atoms. Most metals' empty p shells aren't projected on, so their neighbours' counts and shares take in part of that weight.", "These states are calculated without spin–orbit coupling, which would split Te 5p.", "The remaining notes are on the crystal's structure and ground state.", "Without a U, r²SCAN can turn an insulating oxide or halide with moments into a metal.", "r²SCAN can give a metal moments that are too large, or that the real one lacks, and can choose the wrong order."], "caution": "The crystal's structure or ground state is in some doubt; see the notes after the results.", "structure": {"cell": {"a": 5.173, "c": 9.505}, "sites": [["Ag", "2b", 0, 0, 0], ["Pd", "2c", "1/3", "2/3", 0.25], ["Te", "2d", "2/3", "1/3", 0.25], ["O", "12i", 0.0071, 0.3672, 0.6372]], "relaxed_in": "r²SCAN", "starting_structure": "a calculated one from the Alexandria database"}, "values": {"filled_shells": {"Ag 4d": {"electrons_per_atom": 9.4, "centre_eV": -2.69, "lower_mark_eV": -4.7, "upper_mark_eV": -0.8}, "Pd 4d": {"electrons_per_atom": 7.8, "centre_eV": -4.07, "lower_mark_eV": -6.8, "upper_mark_eV": -1.0}, "Te 5s": {"electrons_per_atom": 0.8, "centre_eV": -9.99, "lower_mark_eV": -10.3, "upper_mark_eV": -5.9}, "Te 5p": {"electrons_per_atom": 1.2, "centre_eV": -5.99, "lower_mark_eV": -7.1, "upper_mark_eV": -2.6}, "O 2p": {"electrons_per_atom": 4.9, "centre_eV": -3.4, "lower_mark_eV": -6.6, "upper_mark_eV": -0.9}}, "states_at_the_fermi_level_per_eV_per_atom": 0.32, "mean_states_per_eV_per_atom_in_ranges_from_the_fermi_level": {"−1.5 to 0 eV": 0.7, "−0.3 to 0 eV": 0.39, "0 to 0.3 eV": 0.31, "0 to 1.5 eV": 0.075}, "shares_at_the_fermi_level_percent": {"O 2p": 44, "Ag 4d": 41, "Pd 4d": 8, "Te 5p": 1, "the rest": 5}, "states_at_the_fermi_level_per_eV_per_atom_of_its_element": {"Ag 4d": 1.17, "Pd 4d": 0.23, "Te 5s": 0.007, "Te 5p": 0.039, "O 2p": 0.21}}, "ground_state": {"method": "r²SCAN", "program": "our DFT code", "energy_above_hull_meV_per_atom": 4, "magnetic_order": "ferromagnetic"}, "notes_on_the_results": {"notes": ["Within 1.5 eV of the Fermi level the density of states, per eV and atom and averaged over about 0.1 eV, is highest (0.98) at −1.15 eV. Unaveraged, it is under 0.002, as in a gap or a very light band, from about +0.48 to +1.63 eV.", "The remaining notes are on the crystal's structure and ground state.", "The Ag ions lie on a symmetry axis and, by a rough count from the net moment, may have their d level partly filled. Uniform strains that split it led to no clearly lower state, but no run started from a Jahn–Teller distortion that alternates from ion to ion. So r²SCAN could have missed a gap that needs such a distortion, or an order of the orbitals or charges."]}, "run_times": {"this_property": ["Our DFT code, r²SCAN single point with density of states (18 atoms, 256 k-points, 1,575-point k-mesh for the density of states, spin-polarised): 50 s on 16 vCPUs (AMD EPYC)."]}}